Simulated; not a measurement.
{"formula": "FeMoF5", "space_group": "C2/c", "property": "magnetic ground state among collinear orders", "method": {"name": "r²SCAN+U (U = 2.5 eV on Fe and 2.7 eV on Mo)", "program": "dft", "known_error": "On oxides and halides with a U in our tests, it told rightly whether a magnet has a net moment or is an antiferromagnet in 158 of 184, missed measured ordered moments by 0.3 μB on average, and gave an order to 10 of 11 that really have none. Its competing phases and elements may have used any of our builds. Put on one zero, their energies agreed within 0.13 meV per atom in nine of ten, but about one magnetic run in fifty ended in another state."}, "notes": ["The moments are spins alone, and a site's is that within a sphere whose radius is about 0.4 of its atom's shortest bond. That holds only a third to three quarters of a 4d or 5d ion's spin.", "A label such as F1 counts that element's sites, in the structure's order.", "The gap in r²SCAN+U may be too narrow, but a U on Mo or W can also open a gap in a crystal that is really a metal."], "caution": "Some of these results are doubtful; see the notes after them.", "values": {"magnetic_order": "ferrimagnetic", "kind_of_order_is_decided_in_this_method": true, "net_moment_μB_per_formula_unit": 1.0, "magnetisation_T": 0.12, "site_moments_μB": {"Fe": 3.37, "Mo": -1.73, "F1": -0.04}, "list_of_orders": [{"order": "the ground state's order (spins opposed in all of the Fe–Mo pairs at 3.80 Å, none of the Fe–Fe pairs at 3.87 Å, none of the Mo–Mo pairs at 3.87 Å, all of the Fe–Mo pairs at 3.87 Å, all at 3.95 Å and none of the Fe–Fe pairs at 5.49 Å)", "energy_meV_per_magnetic_atom": -19.3}, {"order": "spins opposed in none of the Fe–Mo pairs at 3.80 Å, all of the Fe–Fe pairs at 3.87 Å, none of the Mo–Mo pairs at 3.87 Å, all of the Fe–Mo pairs at 3.87 Å, half at 3.95 Å and half of the Fe–Fe pairs at 5.49 Å", "energy_meV_per_magnetic_atom": -12.6}, {"order": "spins opposed in half of the Fe–Mo pairs at 3.80 Å, all of the Fe–Fe pairs at 3.87 Å, all of the Mo–Mo pairs at 3.87 Å, half of the Fe–Mo pairs at 3.87 Å, half at 3.95 Å and 2/3 of the Fe–Fe pairs at 5.49 Å", "energy_meV_per_magnetic_atom": -11.3}, {"order": "parallel spins", "energy_meV_per_magnetic_atom": 0}]}, "structure": {"cell": {"a": 8.738, "b": 6.626, "c": 7.745, "beta": 115.49}, "sites": [["Fe", "4e", 0, 0.4954, 0.25], ["Mo", "4a", 0, 0, 0], ["F", "4e", 0, 0.1063, 0.25], ["F", "8f", 0.0197, 0.3049, 0.9648], ["F", "8f", 0.2427, 0.4574, 0.36]], "relaxed_in": "r²SCAN+U (U = 2.5 eV on Fe and 2.7 eV on Mo)", "starting_structure": "a calculated one from the Alexandria database"}, "ground_state": {"method": "r²SCAN+U", "program": "dft", "energy_above_hull_meV_per_atom": 61}, "notes_on_the_results": {"notes": ["By their coarse meshes of k-points, the list's energies can be several meV off.", "Spins are opposed in all of the Fe–Mo pairs at 3.81 Å and in all at 3.86 Å. The pairs that F bridges at over 140° are Mo–F–Mo at 3.87 Å (140°), all parallel; and Fe–F–Mo at 3.94 Å (164°), all opposed.", "This is the lowest state found from 12 collinear starts. The list's distances and energies, per Fe or Mo atom, are from rougher runs with fewer k-points, on the structure relaxed from parallel spins. With the two compared states relaxed and with the full k-points, this state lies 19.8 meV per Fe or Mo atom below parallel spins. The list leaves out further states, from −11.3 up.", "The electrons with a U may settle in several states, and this is the lowest that a search found in this cell."]}}